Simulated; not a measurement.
{"formula": "LiGdTe2", "space_group": "R-3m", "property": "altermagnetism and spin splitting", "method": {"name": "r²SCAN+rVV10", "program": "dft", "known_error": "Its classing of a given order agreed with a second analysis for all 137 antiferromagnets in our tests, so it is as sure as the calculated order and structure."}, "notes": ["These values belong to the calculated collinear order, which may well not be the real one, and another order would have others.", "The values leave out spin–orbit coupling.", "The remaining notes are on the crystal's structure and ground state.", "The gap in r²SCAN+rVV10 is typically 20 to 30% too narrow, by our tests.", "With spin–orbit coupling a gap in r²SCAN+rVV10 is usually too narrow, so it needn't be nearer the real one than the gap without.", "r²SCAN+rVV10 can choose the wrong magnetic order, or give one to a crystal that really has none."], "values": {"is_altermagnet": false, "largest_spin_moment_within_a_sphere_μB": 7.03}, "structure": {"cell": {"a": 4.359, "c": 21.055}, "sites": [["Li", "3a", 0, 0, 0], ["Gd", "3b", 0, 0, 0.5], ["Te", "6c", 0, 0, 0.2524]], "relaxed_in": "r²SCAN+rVV10", "starting_structure": "a calculated one, made by putting other elements into a structure from the Materials Project or the Crystallography Open Database and relaxing it with the learned potential PET-OMat"}, "ground_state": {"method": "r²SCAN+rVV10", "program": "dft", "energy_above_hull_meV_per_atom": 0, "magnetic_order": "antiferromagnetic"}, "notes_on_the_results": {"notes": ["In the calculated order, spins are opposed in 2/3 of the Gd–Gd pairs at 4.36 Å. The real crystal's pattern can be another.", "It isn't an altermagnet, since a translation takes one spin's atoms to the other's, which makes the two spins' bands the same at every k-point. None of the orders that were searched is one."]}}